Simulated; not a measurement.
{"formula": "Ag2HgI4", "space_group": "P-42m", "property": "point defect", "of": {"defect": "Te on I's site"}, "method": {"name": "r²SCAN+rVV10 supercell at one k-point, searched from several starting structures in PBEsol, corrected for its size, and set against HSE06's band edges", "program": "VASP 6.6.1, with our DFT code for the band edges and the permittivity, and pydefect 0.10.1 for the correction", "known_error": "Twenty-four acceptors' levels were 0.26 eV from measured ones on average, and mostly too deep; formation energies were 0.5 eV off for Schottky and Frenkel pairs, nearly all in halides, and a like calculation of neutral oxygen vacancies was 0.8 eV off."}, "notes": ["Charges from +1 to −1 were calculated, in a supercell of 56 atoms whose images lie 12.7 Å apart. There, at one mean-value k-point, away from Γ, VASP relaxed nine defect structures with PBEsol, and then, with r²SCAN+rVV10, the best at each charge that the defect held. A relaxation stops, often at its first step in the second functional, once it is predicted to gain under 4 meV more in the first or 8 meV in the second, and that gain is counted. One that runs out of steps may have up to 50 meV left. The size correction (after Kumagai and Oba) uses a static permittivity of 8.7 to 9.2 by axis.", "Only the nearest neighbours are listed, so longer bonds may be left out.", "The remaining notes are on the crystal's structure and ground state.", "r²SCAN+rVV10 puts Cu's and Ag's filled d levels too high, so such a compound's gap is typically 1 to 2 eV too narrow, and can close.", "With spin–orbit coupling a gap in r²SCAN+rVV10 is usually too narrow, so it needn't be nearer the real one than the gap without."], "caution": "Some of these results are doubtful; see the notes after them.", "structure": {"cell": {"a": 6.369, "c": 6.322}, "sites": [["Ag", "2e", 0.5, 0, 0], ["Hg", "1b", 0.5, 0.5, 0.5], ["I", "4n", 0.2319, 0.2319, 0.2668]], "relaxed_in": "r²SCAN+rVV10", "starting_structure": "a calculated one from the Materials Project"}, "values": {"stable_charges": null, "transition_levels": null, "formation_energy_with_fermi_level_at_valence_band_top_eV": null, "formation_energy_with_fermi_level_in_mid_gap_eV": null}, "ground_state": {"method": "r²SCAN+rVV10", "program": "our DFT code", "energy_above_hull_meV_per_atom": 9, "magnetic_order": "none"}, "notes_on_the_results": {"notes": ["The band edges are HSE06's, by our DFT code, 2.0 eV apart. Aligned by the mean electrostatic potential, HSE06's valence-band top lies 0.41 eV below r²SCAN+rVV10's, and its conduction-band bottom 0.28 eV above r²SCAN+rVV10's, whose gap is 1.34 eV with the supercell's settings. These values leave out spin–orbit coupling, which narrows the ground state's gap by 0.22 eV. Unless it is said below, a deep level stays put while those edges move, so its depth changes by that edge's shift.", "The defect's levels aren't settled, since at a charge of +1 the whole cell rearranged. Started from the same rearrangement, the perfect supercell gains nothing that matters in PBEsol, so the rearrangement is the defect's own, and reaches too far for this cell.", "The study goes on without counting those runs of the defect, so none of the numbers below is settled. As the Fermi level rises through the gap, the defect's charge goes from 0 to −1. (0/−1) lies 1.02 eV above the valence-band top and 1.01 eV below the conduction-band bottom: its hole traps itself on a single Te (one with 2 Ag and 1 Hg neighbours). That comes from the closed shell's own orbital, counted from the band edge, which avoids the self-interaction that spreads such a carrier. This level moves with that edge, so HSE06's shift is no part of its depth. A missing state could only deepen the acceptor level.", "At a charge of −1, it has 1 Hg at 2.63 Å and 2 Ag at 2.66 Å, where I had 2 Ag at 2.82 Å and 1 Hg at 2.83 Å, and lies 0.4 Å off the site. At a charge of 0 the defect has the trapped hole. 52% of its orbital is on one Te, with 22% in all on two Ag nearby. The Te's bond to Hg, of 2.63 Å, lengthens by 0.08 Å, and its 2 bonds to Ag, of 2.66 Å, lengthen by 0.04 Å. The Te moves 0.50 Å relative to those neighbours.", "Formation energy, not settled: 0.93 eV with the Fermi level in mid-gap (0.93 eV at the valence-band top and −0.08 eV at the conduction-band bottom), with chemical potentials, counted from the elements at 0 K, of −0.33 eV for Te and −0.41 eV for I, in equilibrium with solid HgI₂ from the Materials Project, solid HgI from the Materials Project and solid Hg₃Te₂I₂ from the Materials Project. By these energies the crystal can't form from I₂ at 1000 K and 1 bar (−1.06 eV for I), so, of the growths that its competing phases allow, the one that needs the least of that gas is taken, whether or not it is the best. Where the energy is below zero, the defect would form until it had moved the Fermi level. These energies put the crystal 9 meV per atom above its competing phases of other formulas, which is within the functional's error, so it is taken as level with them, which narrows the chemical potentials' range or fixes them.", "At a charge of 0 the defect can capture an electron from the conduction-band bottom, which frees 1.01 eV. Its luminescence isn't settled, since its levels aren't, so these numbers are only for information. The atoms then move, by 9.1 amu^½ Å in mass-weighted distance, and give 0.42 eV to phonons, so the emission peaks at 0.59 eV. Of that relaxation, 0.12 eV is the correction for the cell's size, mostly for the ions' polarisation beyond it. The motion and its forces are only those within the cell. By the forces that set off that motion, the phonons' mean energy is 8 meV, and so the Huang–Rhys factor is 52. That makes the band 0.14 eV wide at half its height in the cold, and 0.35 eV at 300 K. The two states' parabolas cross 0.21 eV up, which is the classical barrier to capture without light. Any error in HSE06's gap passes into these energies.", "At a charge of +1 at least one starting structure didn't settle, or rearranged the whole cell, and is left out.", "These further numbers aren't settled. Another state at a charge of +1 isn't counted, since the whole cell rearranged. If it is counted, then by r²SCAN+rVV10's own states, at +1, 0 and −1, without the trapped one, (+1/0) lies 0.24 eV above the valence-band top.", "Another form of this crystal is 4 meV per atom lower, so this one may be unstable to a distortion that this supercell can't hold."]}, "run_times": {"this_property": ["Our DFT code, r²SCAN single point, 2 runs (7 atoms): 8 s (36 k-points) and 16 s (150 k-points) on 4 vCPUs (AMD EPYC).", "Our DFT code, r²SCAN single point with band energies, 2 runs (7 atoms, 36 k-points): 8 s (bands at 3 k-points) and 19 s (bands at 46 k-points) on 4 vCPUs (AMD EPYC).", "Our DFT code, HSE06 single point with band energies (7 atoms, 54 k-points, bands at 2 k-points): 78 s on 16 vCPUs (Intel Xeon).", "Our DFT code, r²SCAN single point with band energies (7 atoms, 5×5×5 k-mesh, bands at 4 k-points): 14 s on 4 vCPUs (Intel Xeon).", "Our DFT code, r²SCAN DFPT Γ-point phonons, permittivity and Born charges with their ground state (7 atoms, 5×5×5 k-mesh, further k-points of its own for the field's response): 60 s on 16 vCPUs (Intel Xeon).", "pydefect, finite-size charge corrections, 14 runs: 2 to 3 s each on 4 vCPUs, summing to 29 s.", "Its runs, timed or not, include those on the perfect crystal, and any on an element, but not those behind its hull of competing phases."]}}